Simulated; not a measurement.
{"property": "core-level binding energies and their shifts (XPS)", "surface": "amorphous SiO₂ with 4.1 OH per nm²", "species": "CF3COOH (trifluoroacetic acid), adsorbed whole. No atom of it is within bonding distance of the surface. It donates 1 hydrogen bond and accepts 1 hydrogen bond.", "structure_from": "r²SCAN+rVV10 in our DFT code relaxed it, after a search with a learned potential. It's the lowest structure found in which the adsorbate stays whole, and its reactions, which may lead lower, weren't searched for. In that functional it lies at -1.03 eV from the clean slab and the free adsorbate.", "series": ["Core levels after adsorption of the carboxylic acids, RCOOH, on amorphous SiO₂ with 4.1 OH per nm², changing the group R", "Core levels after adsorption of CF3COOH on hydroxylated amorphous oxides, changing the oxide", "Core levels after adsorption of CF3COOH on hydroxylated SiO₂, changing its form and face", "Core levels after adsorption of CF3COOH on the metals, nitrides and oxides that meet in selective deposition, changing the surface", "Core levels after adsorption of CF3COOH on amorphous SiO₂, changing how the surface is ended"], "slab": "The slab was cut from a glass that the learned potential PET-MAD-S 1.6 quenched from the melt, and that r²SCAN+rVV10 relaxed to zero stress. Its lower part is held, and the cut bonds there are capped with H or OH. That potential chose which silanols to condense, and annealed the top, and r²SCAN+rVV10 then chose among several forms. Here its cell has 62 O, 29 Si, 13 H, 2 C and 3 F in all, on 1.45 nm², which makes 0.69 of the added species per nm². This is one patch of 1.5 nm² of one glass, whose sites differ from each other and from other patches'. It has strained small rings, and hollows about 5 Å deep. The clean face is metastable, as a rearranged form of a slab of 101 atoms lies about 1.6 eV lower in r²SCAN+rVV10.", "definition": "A binding energy is the energy that takes one electron out of that atom's core shell, with the other electrons relaxed and the nuclei held, as in the main line of an X-ray photoelectron spectrum (XPS). It counts from the clean face's vacuum level, with the substrate's own lines held where they are on the clean face, as spectra are aligned in practice. A measured spectrum counts from the sample's Fermi level, and so lies several eV lower, so it's the distances between the lines here, the substrate's included, that compare with one. A shift is this line less the other, so that a positive one is a higher binding energy. Its initial-state part is the change in the depth of the shell's Kohn–Sham level without a hole, and its final-state part is the rest, which is negative where the hole is better screened. Satellites, multiplets and vibrations are left out.", "method": "Plane-wave PAW DFT in VASP 6.6.1, in r²SCAN, HSE06 and PBEsol, all on that one structure, with a cutoff of 450 eV, real-space projectors, Gaussian smearing of 0.05 eV, the Γ point, and the Coulomb kernel cut off across the vacuum. The PAW files are O, Si_GW, H, C and F. Each energy is the difference of two self-consistent total energies, with and without the hole (ΔSCF). The hole is spherical and has no spin, and the rest of the core is frozen. The runs have no spin. The electron leaves the slab. Our own classical correction turns the thin slab, with a hole in every cell, into a thick solid with one hole. It treats the hole as a charge in a layered dielectric (after Komsa and Pasquarello, Phys. Rev. Lett. 110, 095505, 2013), whose permittivity is the slab's own answer to a field in r²SCAN. With a hole the bands' fillings are held, with few or no empty bands, so VASP's warnings of too few bands and of their order are expected. The energy is minimised until a step gains under 3 meV, or for at most 16 steps (twice, if those still gain over 30), in PBEsol from the ground state's orbitals, and then in each other functional from the last one's. That aims at the state which grows out of the ground state, though where the hole pulls an empty level down, electrons can drift into it. Charges are Bader's, from critic2, and count the hole's own. They're only a rough guide to a shift, since a hole makes its atom's basin swell, and the border between two atoms of one element moves easily. So a species' gain of Bader electrons overstates what the hole draws from the slab, most of all where its atom is bonded to the surface. A bond here is a distance within about 0.4 Å of the sum of two covalent radii.", "scale": "The calculation gives only differences, so each functional is made to match one measured line of each element, which no shift depends on: F 1s at 694.31 eV in HF gas (as given by Beach, 1985); O 1s at 539.9 eV in H2O gas (as given by Ozaki et al., 2016); C 1s at 290.84 eV in CH4 gas (as given by Wang and Chong, 2025); Si 2p3/2 at 107.1 eV in SiH4 gas (our estimate from the 107.3 eV that Ozaki et al., 2016 give for Si 2p, which we take for the doublet's centre).", "known_errors": "Our lab check was on OH, water and small molecules on oxides, half of them on TiO₂. r²SCAN missed 14 measured shifts between two lines of one element in one sample by 0.30 eV on average, or 11% of their mean size (HSE06 by 0.31 eV and PBEsol by 0.29 eV), and by 1.1 at most, and had the right sign in 14 of the 14 of 0.2 eV or more. It missed 4 distances between lines of unlike elements by 0.34 eV on average, or 0.16% (HSE06 by 0.26 eV and PBEsol by 0.53 eV), and by 0.5 at most. That met our own marks. It had no case like this one, with such a species on this sort of substrate, so these values' errors may be larger. On the molecules by which we chose the PAW files, r²SCAN's shifts differed on average from those of all-electron PySCF, whose whole core relaxes, by 0.03 eV for F (3%; 8 molecules; 0.01 eV in the final-state part alone), 0.03 eV for O (2%; 8 molecules; 0.05 eV in the final-state part alone), 0.05 eV for C (1%; 10 molecules; 0.03 eV in the final-state part alone) and 0.18 eV for Si (7%; 6 molecules; 0.11 eV in the final-state part alone). In tests on a few insulators and semiconductors, a line moved by 0.03 eV on average and 0.16 at most with the holes twice as far apart, at the same coverage (21 holes, in PBEsol); by 0.03 eV on average and 0.10 at most with a thicker slab (9 holes, in PBEsol); by 0.01 eV on average and 0.08 at most with a finer k-mesh (15 holes, in PBEsol); by 0.03 eV on average and 0.13 at most with a cutoff of 600 eV and exact projectors (9 holes, in r²SCAN). Between our thin slabs of one compound, the distance of the substrate's own lines from each other varies by up to about 0.4 eV (0.7 in SrTiO₃). No shift of a surface species from a free molecule was checked against measurements, and such a one also has the error of the face's vacuum level. The lines are for this coverage, and include the field of the species in the other cells. In three PBEsol tests outside metals, a quarter of the coverage moved a line by 0.14 to 0.37 eV, or 14 to 27% of the species' change to the vacuum level. A line also depends on its structure: bonds 0.02 Å shorter moved one molecule's Hf 4f by 0.22 eV.", "substrate": {"about": "Its own lines are of a hole on one atom near the clean slab's middle, which is only 5 Å under its outermost atoms, moved by their initial-state shifts to the mean of that element's atoms there.", "binding_energy_eV": {"Si 2p3/2": {"r²SCAN": 108.86, "HSE06": 108.91, "PBEsol": 108.59}, "O 1s": {"r²SCAN": 538.2, "HSE06": 538.17, "PBEsol": 538.16}}, "standard_deviation_of_those_atoms'_levels_in_r²SCAN_eV": {"Si": 0.18, "O": 0.16}, "electronic_permittivity_in_the_slab's_middle_in_r²SCAN": 2.3, "change_of_the_vacuum_level_from_the_clean_face's_in_r²SCAN_eV": 0.04}, "lines": [{"line": "F 1s", "atom": "F1", "which_is": "F in CF3COOH (which has no bond to the surface), bonded to C", "atoms_like_it_with_itself": 3, "bond_lengths_ang": {"C": [1.33]}, "height_over_the_clean_face's_outermost_heavy_atom_ang": -1.2, "binding_energy_eV": {"r²SCAN": 693.79, "HSE06": 693.83, "PBEsol": 693.7}, "shifts": [{"from": "free CF3COOH's F bonded to C", "eV": {"r²SCAN": -0.78, "HSE06": -0.79, "PBEsol": -0.84}, "initial-state_part_in_r²SCAN_eV": -0.04, "final-state_part_in_r²SCAN_eV": -0.74}], "in_r²SCAN": {"bader_charge_without_and_with_the_hole_e": [-0.66, 0.08], "species'_gain_of_bader_electrons_with_the_hole": 0.05, "range_of_the_like_atoms'_initial-state_shifts_from_this_one_eV": [-0.03, 0.02], "correction_for_the_hole's_images_already_included_eV": 2.23}}, {"line": "O 1s", "atom": "O2", "which_is": "O in CF3COOH (which has no bond to the surface), bonded to H and C", "atoms_like_it_with_itself": 1, "bond_lengths_ang": {"H": [1.0], "C": [1.31]}, "hydrogen_bonds": ["donated to O, 1.70 Å from the H"], "height_over_the_clean_face's_outermost_heavy_atom_ang": -0.8, "binding_energy_eV": {"r²SCAN": 540.12, "HSE06": 540.13, "PBEsol": 540.0}, "shifts": [{"from": "the substrate's own line", "eV": {"r²SCAN": 1.91, "HSE06": 1.96, "PBEsol": 1.84}, "initial-state_part_in_r²SCAN_eV": 1.48, "final-state_part_in_r²SCAN_eV": 0.43}, {"from": "free CF3COOH's O bonded to H and C", "eV": {"r²SCAN": -1.25, "HSE06": -1.25, "PBEsol": -1.32}, "initial-state_part_in_r²SCAN_eV": -0.12, "final-state_part_in_r²SCAN_eV": -1.13}], "in_r²SCAN": {"bader_charge_without_and_with_the_hole_e": [-1.24, null], "species'_gain_of_bader_electrons_with_the_hole": 0.1, "correction_for_the_hole's_images_already_included_eV": 2.26}}, {"line": "C 1s", "atom": "C3", "which_is": "C in CF3COOH (which has no bond to the surface), bonded to 3 F and C", "atoms_like_it_with_itself": 1, "bond_lengths_ang": {"F": [1.33, 1.34, 1.34], "C": [1.55]}, "height_over_the_clean_face's_outermost_heavy_atom_ang": -1.0, "binding_energy_eV": {"r²SCAN": 298.27, "HSE06": 298.52, "PBEsol": 297.99}, "shifts": [{"from": "free CF3COOH's C bonded to 3 F and C", "eV": {"r²SCAN": -0.87, "HSE06": -0.86, "PBEsol": -0.93}, "initial-state_part_in_r²SCAN_eV": -0.01, "final-state_part_in_r²SCAN_eV": -0.86}], "in_r²SCAN": {"bader_charge_without_and_with_the_hole_e": [1.93, 0.95], "species'_gain_of_bader_electrons_with_the_hole": 0.06, "correction_for_the_hole's_images_already_included_eV": 2.25}}, {"line": "O 1s", "atom": "O4", "which_is": "O in CF3COOH (which has no bond to the surface), bonded to C", "atoms_like_it_with_itself": 1, "bond_lengths_ang": {"C": [1.21]}, "hydrogen_bonds": ["accepted from O, 1.74 Å from the H"], "height_over_the_clean_face's_outermost_heavy_atom_ang": -0.5, "binding_energy_eV": {"r²SCAN": 538.78, "HSE06": 538.78, "PBEsol": 538.73}, "shifts": [{"from": "the substrate's own line", "eV": {"r²SCAN": 0.57, "HSE06": 0.61, "PBEsol": 0.57}, "initial-state_part_in_r²SCAN_eV": 0.36, "final-state_part_in_r²SCAN_eV": 0.21}, {"from": "free CF3COOH's O bonded to C", "eV": {"r²SCAN": -0.69, "HSE06": -0.71, "PBEsol": -0.75}, "initial-state_part_in_r²SCAN_eV": 0.32, "final-state_part_in_r²SCAN_eV": -1.01}], "in_r²SCAN": {"bader_charge_without_and_with_the_hole_e": [-1.2, -0.68], "species'_gain_of_bader_electrons_with_the_hole": 0.09, "correction_for_the_hole's_images_already_included_eV": 2.27}}, {"line": "C 1s", "atom": "C5", "which_is": "C in CF3COOH (which has no bond to the surface), bonded to 2 O and C", "atoms_like_it_with_itself": 1, "bond_lengths_ang": {"O": [1.21, 1.31], "C": [1.55]}, "height_over_the_clean_face's_outermost_heavy_atom_ang": -0.8, "binding_energy_eV": {"r²SCAN": 295.72, "HSE06": 295.99, "PBEsol": 295.49}, "shifts": [{"from": "free CF3COOH's C bonded to 2 O and C", "eV": {"r²SCAN": -0.68, "HSE06": -0.66, "PBEsol": -0.75}, "initial-state_part_in_r²SCAN_eV": 0.33, "final-state_part_in_r²SCAN_eV": -1.01}], "in_r²SCAN": {"bader_charge_without_and_with_the_hole_e": [1.74, 0.61], "species'_gain_of_bader_electrons_with_the_hole": 0.09, "correction_for_the_hole's_images_already_included_eV": 2.26}}], "agreement_of_the_functionals": {"shifts_whose_sign_they_agree_on": 7, "shifts_whose_sign_they_disagree_on": 0, "their_mean_span": "0.07 eV, or 8% of the shifts' mean size"}, "clean_face's_top_atoms'_binding_energies_in_r²SCAN_eV": ["O bonded to H and Si, 0.0 Å deep: 537.80", "O bonded to H and Si, 0.4 Å deep: 538.92", "O bonded to 2 Si, 2.8 Å deep: 538.15"], "structure": {"about": "In Å, with z along the outward normal. The atoms with lines are numbered, and the rest of the species and the slab's nearest atoms follow.", "cell_ang": [[12.048, 0.0, 0.0], [-0.184, 12.041, 0.0], [0.0, 0.0, 21.0]], "atoms": ["F1 0.00 0.00 0.00", "O2 -1.98 -2.85 0.37", "C3 -0.21 -1.30 0.18", "O4 -2.48 -0.67 0.69", "C5 -1.71 -1.57 0.43", "F 0.24 -1.96 -0.90", "F 0.48 -1.71 1.24", "H -2.94 -3.03 0.56", "O -4.52 -3.64 0.74", "H -4.00 0.13 0.92", "H -4.75 -4.04 1.58", "O -4.75 0.75 0.86", "O -1.84 -2.68 -2.79", "Si -5.51 -3.89 -0.55", "O -5.06 -2.76 -1.60", "O -9.55 -3.87 -0.01", "O -8.46 -1.83 1.21", "O -2.07 -0.03 -2.35", "O -8.67 -1.84 -1.46", "O -0.81 -5.01 -1.73", "O -1.79 2.58 -1.26", "H -8.23 -0.88 1.09", "Si -1.76 -4.31 -2.85", "Si -4.63 2.02 -0.14", "Si -8.41 -2.74 -0.10", "O -4.09 1.54 -1.62"]}, "run_times": ["the ground state of a slab in VASP, in PBEsol and then r²SCAN and then HSE06, with its answer to a field (109 atoms): 1,067 s on 16 vCPUs (AMD EPYC).", "a core hole of a slab in VASP, in PBEsol and then r²SCAN and then HSE06, 5 runs (109 atoms): 377 to 761 s each on 16 vCPUs (AMD EPYC, Intel Xeon)."]}